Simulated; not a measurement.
{"property": "adsorption energy", "adsorbate": "tBuSH", "adsorbate_name": "tert-butanethiol", "adsorbate_formula": "C4H10S", "surface": "α-cristobalite SiO₂(101) with 4.9 single silanols per nm²", "series": ["Adsorption of H2S and the thiols, RSH, on α-cristobalite SiO₂(101) with 4.9 single silanols per nm², changing the group R"], "definition": "The energy of the slab with one adsorbate, less those of the relaxed clean slab and the free adsorbate, so that a negative one means binding. It has no zero-point, thermal or spin–orbit term.", "method": "Plane-wave PAW DFT, with a dipole correction and Gaussian smearing of 0.01 eV, extrapolated to none. r²SCAN+rVV10 relaxed the slabs at a cutoff of 570 eV with the Γ point. rev-vdW-DF2, RPBE-D3, HSE06-D3 and ωB97M-V are self-consistent single points on those structures, at 510 eV (570 for ωB97M-V). D3 is the dftd3 library's, with zero damping for RPBE and Becke–Johnson damping for HSE06. The free adsorbate is in a box, at Γ, relaxed from a conformer that the learned potential OrbMol chose. The DFT code's cutoffs are the middle of a smooth edge, and its single points have its search for lower electronic states. The slab's runs have no spin, and that with the adsorbate was tested for a magnetic state.", "slab": "The slab was cut from the bulk crystal, with two sheets of tetrahedra. Its lowest layers are held at the bulk's places, and their cut bonds are capped with H. Its top was annealed with the learned potential PET-MAD-S 1.6, and r²SCAN+rVV10 then chose among several forms. Its cell has 64 O, 32 Si and 16 H, and one adsorbate on one side, which is 0.61 per nm².", "search": "The learned potential PET-MAD with D3 and another learned potential proposed poses from 240 starts and 48 further moves. DFT took a few steps in 10 trials, and went on to relax 4. The search was for the whole molecule, and didn't look for its reactions, whose products may lie much lower. Starts were put in contact, so a barrier may lie between the gas and a structure here.", "known_errors": "Against 14 measured energies of small molecules on hydroxylated silica, r²SCAN+rVV10 failed our check. It missed them by 0.51 eV on average (95% of their mean), mostly binding too strongly, and changes between like cases by 0.30 eV (326%). The other methods' errors in the energies were 83% in rev-vdW-DF2, 78% in RPBE-D3, 101% in HSE06-D3 and 93% in ωB97M-V. All but one of those cases set a powder against the best site of a small patch of glass, which has deep hollows and strained Si. They leave out additions across a Si–O bond, by a rule made after the first results. On quartz, the one crystal, r²SCAN+rVV10's error was 5%. In 76 adsorptions of molecules on silicon and, less often, its oxide and nitride, mostly weak ones, the mean differences from our values corrected to CCSD(T) were 8% (0.05 eV) for r²SCAN+rVV10, 10% for rev-vdW-DF2, 12% for ωB97M-V, 15% for RPBE-D3 and 17% for HSE06-D3. In 70 random cases, two searches that were at least as thorough as this one differed by over 0.05 eV in five (by up to 1.2 eV, or about 50%), and in a sixth only one of them found a minimum with the molecule whole. So a lower structure is missed in a few per cent or more. In 25 cases, 1.3 to 2 times the area moved the energy by 0.02 eV on average (1%), and 0.19 at most. In 27 cases on nine crystalline faces, a slab half as thick again moved it by 0.01 eV on average (1%) and 0.08 at most, but on rutile TiO₂(110) the thickness moved it by up to 0.3 eV (12%).", "adsorption_energy_eV": {"r²SCAN+rVV10": -0.63, "rev-vdW-DF2": -0.59, "RPBE-D3": -0.56, "HSE06-D3": -0.69, "ωB97M-V": -0.6}, "agreement": "The 5 functionals agree on the sign. They span 0.13 eV, or 21% of r²SCAN+rVV10's value.", "log10_of_the_desorption_rate_per_s": {"about": "Only an estimate, which takes the binding energy for the barrier. Its prefactor of 1e16 per second is assumed, and could be off by two or three powers of ten. Each 0.1 eV of error in the energy is about another, and r²SCAN+rVV10 mostly binds too strongly, so the true rate is probably higher, and may lie outside the range. A reaction may come first.", "150 °C": {"r²SCAN+rVV10": 8, "range_over_the_functionals": [8, 9]}, "300 °C": {"r²SCAN+rVV10": 10, "range_over_the_functionals": [10, 11]}}, "in_r²SCAN+rVV10": {"geometry": {"about": "A bond here is a distance within 0.4 Å of the sum of two covalent radii, or 0.3 Å with H.", "binding": "No atom of it is within bonding distance of the surface. It donates 1 hydrogen bond and accepts 1 hydrogen bond.", "hydrogen_bonds_ang": [{"surface O–H···S": 2.18}, {"adsorbate S–H···O": 2.19}], "height_of_its_lowest_C_over_the_outermost_O_ang": 1.26, "its_most_changed_bonds_free_and_adsorbed_ang": {"S–C": [[1.848, 1.859]]}, "largest_move_in_the_slab_but_for_H_ang": {"O": 0.31}, "shortest_distance_to_its_periodic_images_ang": 9.49}, "parts_of_the_energy_eV": {"straining_the_slab": 0.12, "straining_the_adsorbate": 0.0, "joining_the_two_in_those_shapes": -0.75}, "rVV10's_term_within_the_whole_eV": -0.24, "bader_charges_e": {"net_on_the_adsorbate's_atoms": 0.06, "at_its_closest_bonds_before_and_after": {"surface H (which had bonds to 1 O)": [0.62, 0.62], "adsorbate S (which had bonds to 1 C and 1 H)": [-0.03, -0.11], "adsorbate H (which had bonds to 1 S)": [-0.06, 0.03], "surface O (which had bonds to 1 H and 1 Si)": [-1.45, -1.45]}}, "dipole_of_the_free_adsorbate_debye": 1.77, "shift_of_the_vacuum_level_on_adsorption_eV": -0.25, "other_relaxed_structures": [{"binding": "No atom of it is within bonding distance of the surface. It accepts 1 hydrogen bond.", "energy_from_the_same_zero_eV": -0.63}], "structure": {"about": "In Å, from the slab's nearest atom, with z along the outward normal.", "cell_ang": [[12.857, 0.0, 0.0], [-2.052, 12.692, 0.0], [0.0, 0.0, 29.0]], "adsorbate": ["C 2.24 0.93 3.01", "C 2.70 0.07 1.84", "C 3.02 0.95 0.63", "C 3.90 -0.78 2.22", "S 1.26 -1.04 1.45", "H 2.00 0.32 3.88", "H 1.36 1.52 2.75", "H 3.04 1.62 3.28", "H 3.30 0.35 -0.24", "H 3.87 1.60 0.86", "H 2.17 1.57 0.35", "H 3.67 -1.42 3.08", "H 4.21 -1.42 1.40", "H 4.73 -0.13 2.49", "H 1.89 -1.80 0.53"], "nearest_atoms_of_the_slab": ["H 0.00 0.00 0.00", "O 3.40 -2.88 -0.62", "O 1.03 2.08 -1.96", "H 3.24 -3.84 -0.62", "O 4.79 -1.14 -1.99", "O 5.34 3.30 -0.99", "O -0.25 -3.13 -0.95", "O 2.20 -1.30 -2.40", "O 3.55 2.22 -2.67", "Si 3.54 -2.16 -2.07", "H -0.51 -3.64 -0.18", "O -0.65 0.48 -0.57", "H 6.25 3.26 -0.67", "Si -0.25 1.08 -2.01", "Si 2.08 2.84 -2.92", "O 5.93 1.21 -2.55", "Si 5.10 2.59 -2.45", "Si 5.83 -0.35 -2.93"]}}, "orbital_levels_from_the_vacuum_eV": {"about": "A thin slab's edges differ from a thick crystal's, and may be those of either face. An empty level within 1.2 eV of the vacuum is left out.", "r²SCAN+rVV10": {"clean_slab_over_the_whole_zone": {"highest_filled": -8.31, "lowest_empty": -1.59}, "free_adsorbate": {"highest_filled": -5.72}, "with_the_adsorbate_on_the_mesh": {"highest_filled": -6.13, "lowest_empty": -1.34, "shares_of_those_on_the_adsorbate": [0.87, 0.05]}}, "HSE06": {"clean_slab_over_the_whole_zone": {"highest_filled": -9.17, "lowest_empty": -1.4}, "free_adsorbate": {"highest_filled": -6.33}, "with_the_adsorbate_on_the_mesh": {"highest_filled": -6.71, "shares_of_those_on_the_adsorbate": [0.87]}}}, "runs_below": "They are those on the slab with its adsorbate, and any that ran out of memory. The references' had like inputs, and are left out with their warnings. The first steps were stopped after six on purpose, which the DFT code can call a failure.", "run_times": ["relaxations with a learned potential, and not DFT (127 atoms): 40 s on one shared H100.", "search for poses with the learned potential PET-MAD-S 1.6.0 and D3 (127 atoms): 1,088 s on 16 vCPUs (Intel Xeon).", "r²SCAN+rVV10 first steps from several poses in the DFT code, 3 runs (127 atoms): 157 to 447 s each on 8 vCPUs (AMD EPYC).", "r²SCAN+rVV10 relaxation, 4 runs (127 atoms): 44 to 370 s each on 8 vCPUs (AMD EPYC).", "r²SCAN+rVV10 single point, 2 runs (127 atoms): 333 to 507 s each on 8 vCPUs (Intel Xeon).", "rev-vdW-DF2 and RPBE single points (127 atoms): 49 s on 8 vCPUs (AMD EPYC).", "HSE06 single point (127 atoms): 13 s on one H200.", "ωB97M-V single point (127 atoms): 22 s on one H200."]}